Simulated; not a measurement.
{"formula": "Be2SnGeAs4", "space_group": "I-4", "property": "electronic permittivity and Born charges", "method": {"name": "HSE06 perturbation theory, with the ions held, on the structure from r²SCAN", "program": "dft", "known_error": "In our tests of HSE06 on 19 crystals without moments, the electronic permittivity was typically 2% from the measured one, and at worst 35% too low."}, "notes": ["Those differ slightly, which adds to the error of any difference between the runs, and can by itself fail a check.", "The indices and the reflectance, at normal incidence, hold well below the gap and above the vibrations, and the polarisability is by Clausius and Mossotti's relation. A single permittivity is a mean over directions, and the single index and the reflectance follow from the mean electronic permittivity. The principal indices are listed lowest first, and the birefringence is their spread.", "Tensors have x along a and y in the plane of a and b, and a Born tensor is that of the atom at its site's listed position, with a row for each direction of the field. An element's sites are numbered in the structure's order.", "The structure's stability wasn't tested in HSE06.", "The values leave out spin–orbit coupling.", "The remaining notes are on the crystal's structure and ground state.", "With spin–orbit coupling a gap in r²SCAN is usually too narrow, so it needn't be nearer the real one than the gap without."], "caution": "Some of these results are doubtful; see the notes after them.", "structure": {"cell": {"a": 5.509, "c": 11.079}, "sites": [["Be", "2a", 0, 0, 0], ["Be", "2c", 0, 0.5, 0.25], ["Sn", "2b", 0, 0, 0.5], ["Ge", "2d", 0, 0.5, 0.75], ["As", "8g", 0.21, 0.2363, 0.1298]], "relaxed_in": "r²SCAN", "starting_structure": "a calculated one from the Open Quantum Materials Database"}, "values": {"electronic_permittivity": 10.8, "refractive_index": 3.29, "principal_refractive_indices": [3.253, 3.306, 3.306], "birefringence": 0.053, "reflectance_below_the_gap": 0.285, "electronic_polarisability_Å3_per_formula_unit": 30.7, "electronic_permittivity_tensor": [[10.9, 0, 0], [0, 10.9, 0], [0, 0, 10.6]], "born_charges_e": [{"site": "Be1", "mean": 1.0, "tensor": [[0.86, 0.35, 0], [-0.35, 0.86, 0], [0, 0, 1.27]]}, {"site": "Be2", "mean": 1.14, "tensor": [[1.19, -0.42, 0], [0.42, 1.19, 0], [0, 0, 1.03]]}, {"site": "Sn", "mean": 2.13, "tensor": [[2.07, -0.38, 0], [0.38, 2.07, 0], [0, 0, 2.26]]}, {"site": "Ge", "mean": 1.87, "tensor": [[1.84, 0.58, 0], [-0.58, 1.84, 0], [0, 0, 1.95]]}, {"site": "As", "mean": -1.54, "tensor": [[-1.36, 0.04, 0.02], [0.11, -1.61, -0.29], [-0.06, -0.51, -1.63]]}]}, "ground_state": {"method": "r²SCAN", "program": "dft", "energy_above_hull_meV_per_atom": 11, "magnetic_order": "none"}, "notes_on_the_results": {"notes": ["The field's k-mesh was a little too coarse. So HSE06's response is corrected by two thirds of the change that r²SCAN shows from that mesh to a converged one, since HSE06's electronic permittivity changed by about that share in our tests. Uncorrected, the mean electronic permittivity is 10.71.", "Where the gap without exact exchange is narrow or closed, as it is here, HSE06's electronic permittivity can be far off.", "The remaining notes are on the crystal's structure and ground state.", "At its size, the gap in r²SCAN is typically 20 to 40% too narrow, by our tests, and can be under half the real one."]}, "run_times": {"this_property": ["HSE06 single point (8 atoms, 4×4×4 k-mesh): 18 s on 16 vCPUs (AMD EPYC).", "HSE06 DFPT permittivity and Born charges with their ground state (8 atoms, 4×4×4 k-mesh): 6.1 min on 16 vCPUs (AMD EPYC).", "HSE06 DFPT permittivity and Born charges with their ground state (8 atoms, 245 k-points): 61 min on 32 vCPUs (AMD EPYC).", "r²SCAN DFPT permittivity and Born charges with their ground state (8 atoms, 4×4×4 k-mesh): 2.2 min on 4 vCPUs (AMD EPYC).", "r²SCAN DFPT permittivity and Born charges with their ground state (8 atoms, 245 k-points): 2.3 min on 16 vCPUs (AMD EPYC).", "r²SCAN DFPT permittivity and Born charges with their ground state (8 atoms, 128 k-points, 432-point k-mesh for the density and further k-points of its own for the field's response): 51 s on 16 vCPUs (AMD EPYC).", "Together these used 35 vCPU-hours."]}}